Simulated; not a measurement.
{"material": "amorphous Ti₇₀Si₃₀ oxide", "family": "optical oxide films and glasses", "design": {"base": "Ti", "second": "Si", "second_percent": 30, "third": null, "third_percent": 0, "fourth": null, "fourth_percent": 0}, "nominal_atomic_percent": {"O": 66.67, "Si": 10.0, "Ti": 23.33}, "method": "The learned potential PET-MAD-S 1.6 cooled 6 melts of about 100 atoms (starting temperature 3300 to 3800 K) at 72 to 85 K/ps, with its pressure corrected to DFT's, to 45% of their starting temperature, and then to 300 K in a few ps. r²SCAN+rVV10 then relaxed each glass's atoms and volume at 0 K. Springs kept the hot anions from pairing. So fast a quench leaves more disorder than a real glass has, and the composition may really crystallise or unmix. VASP then calculated the cells in r²SCAN+rVV10 at one k-point, without spin. A cell counts as relaxed if no force is over 0.15 eV/Å. A learned potential proposes how the ions follow a strain or a field, and directions in which it slides are pinned. That can leave one cell's modulus a fifth too high. The moduli are Voigt's averages, an upper bound. Neighbours are counted within 1.32 times the cation's usual distance to its three nearest anions, and their means are over the cations. The mean bond length averages each kind of bond's median. The formation energy is from the elements' crystals and molecules, whose runs had their own cutoff and k-meshes, with no correction. The electrons' responses are plain r²SCAN's. The spectrum is of independent electrons on a finer mesh, with the empty bands raised by HSE06's shift. Tauc's line is fitted where α is 30,000 to 200,000 per cm, and no gap is given where it ends well below the cells' lowest transitions. The index is at 633 nm, from ε∞ in a finite field, with that spectrum's dispersion.", "check_against_measurements": {"summary": "Against measurements on dense films and bulk glasses of oxides and oxynitrides, this method's mean error, and its root-mean-square error in a change, were: density 1% low and 5% (45 cases); Young's modulus 18% low and 21% (29 cases); index 1% high and 3% (34 cases); dielectric constant κ 3% low and 37% (76 cases); Tauc gap 13% low and 23% (31 cases, and 1 with no value). Over amorphous materials of all sorts, they were 1% high and 2% for 50 bond lengths, and 1% high and 13% for 53 coordination numbers. No formation energy or thermal conductivity was compared.", "properties": {"density": {"bar": "met", "least_change_taken_as_resolved": "12%"}, "Young's modulus": {"bar": "missed, with an error in a change of 21% (23% among films), against a bar of 11% and 64% for predicting no change", "least_change_taken_as_resolved": "26%"}, "refractive index": {"bar": "missed, with an error in a change of 4.1% among films, against a bar of 3.5% and 19% for predicting no change", "least_change_taken_as_resolved": "7%"}, "dielectric constant κ": {"bar": "missed, with an error in a change of 37% (45% among films), against a bar of 15% and 90% for predicting no change", "least_change_taken_as_resolved": "57%"}, "Tauc gap": {"bar": "missed, with an error in a change of 23%, against a bar of 9% and 39% for predicting no change", "least_change_taken_as_resolved": "26%"}, "mean bond length": {"bar": "missed, with an error in a change of 2.7% among films, against a bar of 2% and 22% for predicting no change", "least_change_taken_as_resolved": "4%"}, "mean coordination number": {"bar": "missed, with an error in a change of 13% (15% among films), against a bar of 10% and 69% for predicting no change", "least_change_taken_as_resolved": "17%"}}}, "density_g_per_cm3": {"mean": 3.312, "standard_error": 0.034, "cells": 5}, "youngs_modulus_gpa": {"mean": 92.288, "standard_error": 3.908, "cells": 5}, "refractive_index": {"mean": 2.059, "standard_error": 0.017, "cells": 3}, "static_dielectric_constant": {"mean": 14.289, "standard_error": 1.009, "cells": 3}, "tauc_gap_ev": {"mean": 4.283, "standard_error": 0.015, "cells": 3}, "mean_coordination": {"mean": 4.928, "standard_error": 0.051, "cells": 5}, "mean_bond_length_angstrom": {"mean": 1.844, "standard_error": 0.006, "cells": 5}, "formation_energy_ev_per_atom": {"mean": -3.156, "standard_error": 0.006, "cells": 5}, "reuss_lower_bound_on_youngs_modulus_gpa": 81.474, "neighbours": {"O": {"Si": {"number": 0.605, "median_distance_angstrom": 1.627}, "Ti": {"number": 1.859, "median_distance_angstrom": 1.914}}, "Si": {"O": {"number": 4.04, "median_distance_angstrom": 1.627}}, "Ti": {"O": {"number": 5.308, "median_distance_angstrom": 1.914}}}, "spectrum": {"note": "Near and below the gap it includes the defect states that so fast a quench leaves.", "photon_energy_ev": [3.3, 3.8, 4.3, 4.8, 5.3, 5.8, 6.3, 6.8, 7.3], "epsilon_2": [0.0, 0.0, 0.042, 0.936, 3.258, 4.796, 4.82, 4.39, 4.161]}, "notes_on_the_results": {"remarks": ["Cell 4 gave no relaxation. The relaxation stalled.", "HSE06's highest filled and lowest empty levels at Γ, which may be a defect's, lie 4.35, 4.20, 4.11 eV apart in the cells. It puts the six levels on each side of the gap 1.22 eV further apart, on average, than r²SCAN does.", "Tauc's line is fitted to the cells' mean r²SCAN spectrum of independent electrons, raised by that much, where α is 30,000 to 200,000 cm⁻¹. α first reaches 10,000 cm⁻¹ at 4.45 eV and 100,000 cm⁻¹ at 4.85 eV.", "The cells' own indices are 2.093, 2.045, 2.038, and those cells' mean density is 3.284 g/cm³."]}, "run_times": ["melt and quench on the learned potential PET-MAD-S 1.6 (with VASP's single points, to correct its pressure), 6 runs (99 to 102 atoms): 4,662 to 12,256 s each on 4 vCPUs (AMD EPYC, Intel Xeon).", "r²SCAN+rVV10 relaxation in VASP, 6 runs (99 to 102 atoms): 887 to 6,123 s each on 16 vCPUs (AMD EPYC, Intel Xeon).", "r²SCAN response to a field in VASP, 3 runs (99 to 102 atoms): 1,934 to 2,426 s each on 16 vCPUs (AMD EPYC).", "r²SCAN+rVV10 force constants in VASP, 3 runs (99 to 102 atoms): 793 to 895 s each on 16 vCPUs (AMD EPYC).", "r²SCAN+rVV10 elastic constants in VASP, 5 runs (99 to 102 atoms): 1,428 to 3,870 s each on 16 vCPUs (AMD EPYC).", "HSE06 levels in VASP, 3 runs (99 to 102 atoms): 264 to 302 s each on 16 vCPUs (AMD EPYC).", "r²SCAN optical spectrum in VASP, 3 runs (99 to 102 atoms): 845 to 1,176 s each on 16 vCPUs (AMD EPYC)."]}